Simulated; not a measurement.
{"formula": "LaAgW2O8", "space_group": "C2/m", "property": "electric field gradients and quadrupole couplings", "method": {"name": "r²SCAN", "program": "dft", "known_error": "In our tests on 74 crystals, 83 quadrupole couplings of various elements lay typically 10% from the measured ones, and within 25% four times in five, though small ones can be far off."}, "notes": ["The gradients are for atoms at rest. Vzz is the tensor's principal value of largest size. A coupling is the size of eQVzz/h, for the isotope's tabulated quadrupole moment Q (Stone, IAEA, INDC(NDS)-0833, 2021). A site's number counts its element's sites in the structure's order.", "Spin–orbit coupling is left out, which can move the gradients at and beside W. In our tests it moved some heavy elements' by next to nothing, and Bi's in Bi₂Se₃ by over half.", "We haven't compared a gradient at W1 and W2 with measurement, so the known error doesn't cover it.", "The remaining notes are on the crystal's structure and ground state.", "r²SCAN puts Cu's and Ag's filled d levels too high, so such a compound's gap is typically 0.8 to 1.5 eV too narrow, and can close."], "caution": "Some of these results are doubtful; see the notes after them.", "structure": {"cell": {"a": 10.297, "b": 11.145, "c": 7.402, "beta": 128.67}, "sites": [["Ag", "4i", 0.197, 0, 0.5143], ["La", "4g", 0, 0.1983, 0], ["W", "4h", 0, 0.3389, 0.5], ["W", "4i", 0.2892, 0, 0.0262], ["O", "4i", 0.0609, 0, 0.8595], ["O", "4i", 0.4817, 0, 0.6635], ["O", "8j", 0.0516, 0.2416, 0.3652], ["O", "8j", 0.1799, 0.3765, 0.095], ["O", "8j", 0.2204, 0.3799, 0.756]], "relaxed_in": "r²SCAN", "starting_structure": "a guess, made by putting other elements into another crystal's structure, and relaxing or resizing it with learned potentials"}, "values": {"sites": {"Ag": {"Vzz_1e21_V_per_m2": -8.2, "asymmetry": 0.22}, "La": {"Vzz_1e21_V_per_m2": -7.73, "asymmetry": 0.11, "Vzz_axis": "at 26° to its shortest bond (to O)", "isotope": "139La", "quadrupole_coupling_size_MHz": 38.5, "highest_NQR_line_MHz": 8.24}, "W1": {"Vzz_1e21_V_per_m2": -23.3, "asymmetry": 0.78}, "W2": {"Vzz_1e21_V_per_m2": 14.8, "asymmetry": 0.32}, "O1": {"Vzz_1e21_V_per_m2": 4.07, "asymmetry": 0.47, "isotope": "17O", "quadrupole_coupling_size_MHz": 2.52, "highest_NQR_line_MHz": 0.727}, "O2": {"Vzz_1e21_V_per_m2": -2.37, "asymmetry": 0.95, "isotope": "17O", "quadrupole_coupling_size_MHz": 1.47, "highest_NQR_line_MHz": 0.392}, "O3": {"Vzz_1e21_V_per_m2": -0.92, "asymmetry": 0.8, "isotope": "17O", "quadrupole_coupling_size_MHz": 0.569, "highest_NQR_line_MHz": 0.156}, "O4": {"Vzz_1e21_V_per_m2": 2.1, "asymmetry": 0.54, "isotope": "17O", "quadrupole_coupling_size_MHz": 1.3, "highest_NQR_line_MHz": 0.371}, "O5": {"Vzz_1e21_V_per_m2": -3.14, "asymmetry": 0.69, "isotope": "17O", "quadrupole_coupling_size_MHz": 1.94, "highest_NQR_line_MHz": 0.541}}}, "ground_state": {"method": "r²SCAN", "program": "dft", "energy_above_hull_meV_per_atom": 0, "magnetic_order": "none"}, "notes_on_the_results": {"notes": ["Where the asymmetry is near 1, Vzz's sign and axis say little."]}, "run_times": {"this_property": ["r²SCAN single point with electric field gradients (24 atoms, 5×5×5 k-mesh): 12 s on 16 vCPUs (AMD EPYC)."]}}